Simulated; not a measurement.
{"formula": "Sr2TiWO6", "space_group": "P-1", "property": "effective masses", "method": {"name": "r²SCAN+U without spin–orbit coupling or phonons, as the bare bands' conductivity masses, averaged over each edge's carriers at 300 K", "program": "The DFT code and BoltzTraP2 26.3.1"}, "notes": ["A carrier's mass is the harmonic mean over directions.", "The distance to the next band is the least at one k-point, among the states within 0.1 eV of the edge.", "Spin–orbit coupling on its heavy atoms can change the masses markedly.", "The moments are held in their order, which a real crystal may have lost at 300 K. Another order, even of nearly the same energy, can halve or double a heavy mass.", "These masses can depend strongly on the U, and with the same U two codes differed by a quarter in one of our tests. Real carriers in such a crystal may hop as small polarons, which are left out.", "The remaining notes are on the crystal's structure and ground state.", "The gap in r²SCAN+U may be too narrow, but a U on Mo or W can also open a gap in a crystal that is really a metal.", "The magnetic orders were compared without spin–orbit coupling, which is strong on W, and can change which is lowest.", "r²SCAN+U can choose the wrong magnetic order, or give one to a crystal that really has none.", "With a U, an order of the d orbitals can distort a crystal far more than it really does."], "caution": "Some of these results are doubtful; see the notes after them.", "structure": {"cell": {"a": 5.547, "b": 5.547, "c": 5.594, "alpha": 60.62, "beta": 60.68, "gamma": 89.94}, "sites": [["Sr", "2i", 0.2504, 0.7488, 0.5001], ["Ti", "1a", 0, 0, 0], ["W", "1e", 0.5, 0.5, 0], ["O", "2i", 0.209, 0.2799, 0.0071], ["O", "2i", 0.2373, 0.252, 0.5132], ["O", "2i", 0.2902, 0.7937, 0.9867]], "relaxed_in": "r²SCAN+U (U = 1.4 eV on Ti and 3 eV on W)", "starting_structure": "a calculated one from the Alexandria database"}, "values": {"electron_mass_mₑ": 0.64, "electron_masses_by_direction_mₑ": {"at 5° from [1−10]": 0.43, "at 6° from [110]": 0.47, "at 2° from the normal to the ab plane": 3.9}, "electron_density_of_states_mass_mₑ": 0.88, "effective_density_of_conduction_states_at_300_K_per_cm3": 2.1e+19, "distance_to_the_next_conduction_band_of_its_spin_eV": 0.37, "hole_mass_mₑ": 3.0, "hole_masses_by_direction_mₑ": {"at 7° from [1−10]": 2.3, "at 4° from the normal to the ab plane": 3.1, "at 8° from [110]": 4.0}, "hole_density_of_states_mass_mₑ": 5.7, "effective_density_of_valence_states_at_300_K_per_cm3": 3.4e+20, "distance_to_the_next_valence_band_of_its_spin_eV": 0.02}, "ground_state": {"method": "r²SCAN+U", "program": "dft", "energy_above_hull_meV_per_atom": 45, "magnetic_order": "antiferromagnetic"}, "notes_on_the_results": {"notes": ["HSE06 leaves no gap, so the real crystal may be a semimetal without these band edges.", "The magnetic cell is twice as large as the crystal's primitive cell. That folds the bands, so the next band can be the same one, brought from another wavevector.", "The remaining notes are on the crystal's structure and ground state.", "The crystal's relaxation began in space group C2/m with 10 atoms in the primitive cell, and didn't keep that symmetry.", "The lowest calculated mixture of competing phases rests on the fitted energy of W, with which that metal's compounds are usually off by 0.1 eV for each of its atoms, and seldom by over 0.3. Alloys and other metal-rich compounds of W are left out in r²SCAN+U, and one of them might lower the mixture."], "on_the_method": {"known_error": "We have no test on magnets or on bands as narrow as its holes', whose masses depend strongly on the functional and the U, and whose real carriers often hop as small polarons."}}, "run_times": {"this_property": ["r²SCAN+U single point with band energies, 5 runs (20 atoms, 150 k-points, spin-polarised): from 35 s (bands at 258 k-points) to 70 s (bands at 320 k-points) on 16 vCPUs, summing to 4.0 min.", "BoltzTraP2, band interpolation and Boltzmann transport (20 atoms, 8 bands, 628 irreducible k-points): 8 s on 4 vCPUs (AMD EPYC).", "Together these used 65 vCPU-minutes."]}}